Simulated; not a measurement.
{"formula": "Al2GeO4F2", "space_group": "Pnma", "property": "band gap", "method": {"name": "HSE06, without phonons or spin–orbit coupling, but for the values that name the coupling", "program": "dft"}, "values": {"band_gap_eV": 6.47, "gap_type": "direct", "valence_top_at": "Γ", "conduction_bottom_at": "Γ", "least_direct_gap_eV": 6.47, "band_gap_with_spin_orbit_eV": 6.47}, "structure": {"cell": {"a": 8.988, "b": 8.529, "c": 4.758}, "sites": [["Al", "8d", 0.131, 0.082, 0.093], ["Ge", "4c", 0.4399, 0.25, 0.9003], ["O", "4c", 0.0345, 0.25, 0.2786], ["O", "4c", 0.2462, 0.25, 0.9563], ["O", "8d", 0.0088, 0.5838, 0.2063], ["F", "8d", 0.249, 0.5534, 0.8959]], "relaxed_in": "r²SCAN", "starting_structure": "a measured one from the Crystallography Open Database"}, "ground_state": {"method": "r²SCAN", "program": "dft", "energy_above_hull_meV_per_atom": 0, "band_gap_eV": 5.23, "magnetic_order": "none"}, "notes_on_the_results": {"notes": ["Spin–orbit coupling doesn't change the gap in r²SCAN on this structure, and so is taken not to change HSE06's."], "on_the_method": {"known_error": "In our tests on 19 crystals other than halides to which it gave over 6 eV, HSE06 missed the measured gap, mostly an edge of absorption, by 0.65 eV on average, and was usually too narrow."}}, "run_times": {"this_property": ["HSE06 single point (36 atoms, 16 k-points): 24 s on 16 vCPUs (AMD EPYC).", "r²SCAN+SOC single point with band energies (36 atoms, 24 k-points, with a search for the band edges over many further k-points): 20 s on 16 vCPUs (AMD EPYC).", "Together these used 12 vCPU-minutes.", "Of these, the runs added for a study of the band edges with spin–orbit coupling (methods run: r²SCAN+SOC) used 5.3 vCPU-minutes.", "A calculation may also rest on runs that weren't added for it."]}}